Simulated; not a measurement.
{"material": "amorphous SiO₂/largely crystalline HfO₂ with an oxide layer of Pm, at 10.9×10¹⁴ cations/cm²", "family": "thinner and thicker dipole layers between amorphous silica and largely crystalline hafnia", "design": {"dopant": "Pm", "codopant": null, "share": 50, "cations": 12}, "added_cations_1e14_per_cm2": {"Pm": 10.88}, "method": "Learned potentials made this structure. NEP89 quenched the two films, and PET-MAD relaxed them, and then, with every mass set to 25 u, melted the middle of the stack at 5000 K, held it at 3200 K for 4.5 ps, cooled it to 1400 K in 9 ps and then to 100 K, and relaxed it. r²SCAN in our DFT code at 500 eV (PAW, Γ point, dipole correction) then relaxed it for up to 12 steps, towards 0.12 eV/Å. Atoms tagged 0 stayed where the potentials put them, and those tagged 2 moved as one body. The undoped stacks' and crystalline oxides' values were calculated beforehand in our DFT code, with the same PAW files. A threshold shift is the vacuum step of a blank, which is the same stack with a layer of HfO₂, less this stack's. The learned potential is poor for open 4f shells, so it melted La in place of Pm, and only the DFT relaxation tells the two apart. There Pm is trivalent, with its 4f electrons held in the core, so their levels are left out of the gap. The blank's layer has as many cations as this one. What HSE06 adds to the blank is taken from a blank with eight. No cell was tested for whether bonds still join the silica to the hafnia.", "check_against_measurements": "At this dose the method failed its check. With La, Al and Y, mean shifts from the blank were 0.37 V off, where predicting no shift gives 0.29, though the three came out in the measured order. From the stack with no layer, which wasn't the check's zero, they were 0.20 V off. The measured values were interpolated or scaled from other doses, and the other elements and quantities are unchecked at this one. No measured shift was compared for Pm.", "limits": "There is no silicon channel, gate metal or fixed charge, and the layer was put at the interface by hand. The potentials have no explicit long-range electrostatics. PET-MAD's energies favour large dipoles more than r²SCAN's do, so it probably exaggerates differences between layers. The slab's free faces can set its gap. The melt's height is fixed by an assumed volume for each oxide, which the added thickness mostly repeats.", "note": "This is one small glass. Its step scatters from glass to glass by 0.6 to 1.2 V, depending on the layer, so only the mean of many is a prediction. A state's shares are as our DFT code divides it among the atoms, and another division would give other shares.", "caution": "Some of these results are doubtful; see the notes after them.", "zero_of_the_shifts": "The blank only adds HfO₂ to HfO₂, which should shift nothing, yet its vacuum step lies 0.41 ± 0.05 V from that of the stack with no layer, for an unknown cause. So the zero of these shifts is unsure by about that much, and those from the blank were mostly more negative than the measured ones.", "threshold_shift_of_all_cells_V": {"mean": -0.833, "standard_error": 0.078, "cells": 128, "mean_from_the_stack_with_no_layer": -0.423}, "r2SCAN": {"vacuum_step_hafnia_less_silica_eV": -0.632, "slab_gap_eV": 4.286, "highest_filled_state_shares": {"O": 0.95, "Si": 0.0, "Hf": 0.03, "Pm": 0.02}, "lowest_empty_state_shares": {"O": 0.44, "Si": 0.0, "Hf": 0.53, "Pm": 0.02}, "threshold_shift_V": 0.071, "largest_force_left_eV_per_angstrom": 0.578, "dopants": {"Pm": {"effective_coordination_number": 5.59, "oxygen_bond_angstrom": 2.39, "share_of_its_oxygens_on_Si": 0.5, "share_of_its_oxygens_on_Hf": 0.5}}, "Si_O_Si_bridges": 39, "oxygens_on_one_Si": 18, "O_O_bonds": 0}, "structure_from_the_learned_potentials": {"cell_angstrom": [10.5, 10.5, 31.0], "elements": "O O Si Si Si O O O Si O O Si O O Si O Si O Si Si O O O O O Si O Si O O O O Si O Si Si O O Si O O O O Si O O O O O O Si O O Si O O O O O O Si O Si O Si Si O O O Si Si O O O O O O O Hf O O Hf O Hf O Hf Hf O Hf O Hf Hf O O Hf O O O Hf O O O O O O Hf O O Hf O O Hf O O Hf O Hf O Hf O Hf Hf Hf O Hf O Hf O O O Hf O O O O O O O O O Hf O O Hf Pm O Pm O Pm O O Pm O O Pm O Pm O O O O O O Pm O Pm Pm Pm O O O Pm Pm O", "tags": "111000111001100110111010000111100000001000100111101011110011111010111000221111211121221112211211222122211221112111112111122122111212121122111112111111111111111111111111111111", "positions_angstrom": [[6.304, 1.03, 10.661], [9.669, 0.961, 10.364], [7.89, 7.533, 10.681], [5.177, 0.056, 6.838], [10.236, 8.836, 7.224], [8.065, 0.122, 8.538], [5.87, 2.13, 13.03], [1.277, 4.59, 11.656], [7.682, 1.518, 15.524], [1.141, 4.42, 7.618], [4.697, 5.555, 5.658], [1.392, 2.999, 11.936], [8.14, 3.243, 11.318], [2.021, 5.082, 5.253], [1.091, 3.98, 6.052], [2.926, 8.676, 15.185], [6.604, 0.942, 12.276], [6.965, 6.523, 6.801], [9.144, 10.132, 9.616], [1.957, 5.981, 11.123], [8.47, 6.766, 11.953], [5.476, 10.496, 8.401], [8.081, 6.827, 9.227], [4.266, 1.364, 6.439], [8.49, 2.088, 6.809], [3.159, 6.142, 5.784], [2.283, 10.496, 5.468], [5.032, 0.474, 9.846], [8.06, 4.273, 18.38], [1.67, 2.219, 10.5], [1.456, 7.247, 11.932], [9.384, 10.019, 6.428], [2.674, 8.983, 5.982], [4.204, 9.258, 6.559], [2.622, 1.268, 6.452], [8.585, 3.684, 6.465], [8.774, 4.814, 7.645], [2.877, 6.382, 7.371], [2.594, 2.254, 9.183], [6.706, 0.15, 6.232], [2.934, 7.616, 5.1], [1.292, 8.655, 6.813], [1.338, 10.019, 13.409], [8.154, 0.487, 6.959], [1.854, 2.555, 5.873], [4.397, 9.733, 10.69], [1.322, 6.214, 9.594], [8.656, 1.796, 16.836], [5.424, 5.281, 12.91], [9.471, 7.399, 7.032], [4.819, 6.574, 13.681], [7.084, 4.106, 5.874], [8.621, 9.039, 10.727], [9.06, 1.962, 11.541], [2.96, 3.906, 8.96], [8.22, 0.847, 12.421], [10.009, 3.853, 5.618], [5.543, 4.683, 8.021], [1.184, 0.18, 15.891], [6.29, 7.879, 10.814], [2.315, 7.157, 15.192], [6.064, 9.908, 12.682], [2.224, 10.136, 14.738], [2.164, 1.002, 8.011], [5.296, 8.809, 11.697], [2.068, 5.464, 8.434], [3.535, 5.757, 10.827], [4.093, 1.812, 9.705], [5.798, 7.198, 14.822], [8.352, 6.4, 7.664], [6.032, 5.204, 6.548], [10.206, 9.215, 8.805], [9.399, 3.273, 24.256], [1.893, 10.134, 23.637], [9.584, 1.366, 22.068], [0.715, 2.525, 17.561], [8.583, 5.647, 15.161], [5.984, 4.35, 15.87], [3.336, 8.534, 24.086], [2.071, 0.161, 20.37], [7.67, 4.29, 22.41], [10.156, 7.236, 18.94], [9.978, 8.617, 25.9], [5.821, 3.523, 22.895], [1.924, 1.539, 25.562], [3.105, 1.497, 23.899], [10.323, 6.001, 16.029], [4.933, 5.479, 23.029], [9.484, 2.698, 18.514], [4.153, 3.316, 24.052], [8.71, 1.354, 24.051], [0.649, 0.08, 21.991], [9.396, 6.504, 20.741], [6.834, 4.69, 24.796], [5.94, 10.32, 23.002], [3.019, 8.149, 21.957], [9.79, 6.967, 24.015], [7.236, 7.68, 25.827], [5.961, 6.554, 24.875], [0.411, 8.685, 21.462], [9.904, 10.108, 23.76], [1.528, 3.489, 23.762], [2.005, 8.585, 25.716], [6.969, 1.792, 23.106], [6.874, 5.858, 20.368], [0.65, 6.86, 25.476], [1.747, 6.749, 23.777], [3.627, 9.077, 18.703], [7.58, 7.676, 21.079], [2.355, 5.145, 21.964], [1.916, 4.964, 25.785], [5.542, 9.656, 19.08], [10.26, 3.676, 20.144], [5.045, 3.479, 20.994], [7.964, 0.722, 20.593], [7.789, 9.46, 22.075], [8.743, 5.177, 24.017], [6.221, 8.779, 17.32], [1.14, 3.555, 21.64], [7.899, 10.415, 15.234], [0.777, 6.674, 21.952], [3.047, 5.11, 24.076], [0.536, 3.322, 25.456], [4.591, 1.447, 22.49], [8.406, 8.477, 24.422], [9.92, 1.357, 25.744], [2.249, 8.679, 20.048], [10.252, 4.948, 22.419], [7.736, 2.62, 20.193], [7.403, 10.27, 24.42], [3.832, 1.843, 20.695], [9.94, 5.148, 25.797], [1.514, 6.7, 20.011], [5.42, 8.325, 23.638], [7.537, 6.916, 23.255], [0.743, 8.879, 18.612], [3.966, 6.7, 25.137], [4.331, 10.458, 24.324], [2.016, 1.739, 22.158], [0.033, 5.472, 17.988], [8.379, 4.56, 20.591], [7.158, 0.374, 18.723], [5.74, 8.109, 20.35], [0.712, 10.207, 25.35], [0.268, 2.334, 14.997], [9.641, 0.837, 19.357], [2.287, 0.817, 17.87], [2.445, 3.136, 20.026], [4.521, 5.945, 20.666], [4.453, 1.131, 18.928], [0.76, 7.254, 14.626], [5.827, 3.062, 18.001], [3.575, 0.536, 14.85], [3.477, 2.763, 16.856], [4.31, 2.955, 14.684], [8.365, 2.566, 14.491], [6.816, 6.181, 16.857], [4.636, 5.057, 18.478], [5.92, 0.199, 20.92], [2.042, 6.574, 16.646], [3.358, 6.202, 14.352], [2.295, 2.703, 13.214], [10.396, 2.443, 12.387], [10.346, 8.419, 12.772], [0.817, 4.353, 15.499], [2.296, 4.523, 17.862], [7.641, 4.549, 13.388], [5.134, 4.386, 10.151], [8.475, 8.496, 19.476], [6.102, 1.59, 15.91], [9.203, 7.475, 17.097], [5.537, 9.605, 15.282], [8.845, 9.817, 17.495], [4.482, 7.875, 12.704]]}, "structure_after_r2SCAN": {"cell_angstrom": [10.5, 10.5, 31.0], "elements": "O O Si Si Si O O O Si O O Si O O Si O Si O Si Si O O O O O Si O Si O O O O Si O Si Si O O Si O O O O Si O O O O O O Si O O Si O O O O O O Si O Si O Si Si O O O Si Si O O O O O O O Hf O O Hf O Hf O Hf Hf O Hf O Hf Hf O O Hf O O O Hf O O O O O O Hf O O Hf O O Hf O O Hf O Hf O Hf O Hf Hf Hf O Hf O Hf O O O Hf O O O O O O O O O Hf O O Hf Pm O Pm O Pm O O Pm O O Pm O Pm O O O O O O Pm O Pm Pm Pm O O O Pm Pm O", "tags": "111000111001100110111010000111100000001000100111101011110011111010111000221111211121221112211211222122211221112111112111122122111212121122111112111111111111111111111111111111", "positions_angstrom": [[6.331, 0.848, 10.685], [9.645, 0.956, 10.351], [7.872, 7.512, 10.646], [5.177, 0.056, 6.838], [10.236, 8.836, 7.224], [8.065, 0.122, 8.538], [5.873, 1.896, 13.076], [1.451, 4.47, 11.581], [7.534, 1.077, 15.441], [1.141, 4.42, 7.618], [4.697, 5.555, 5.658], [1.386, 2.877, 11.937], [8.045, 3.1, 11.443], [2.021, 5.082, 5.253], [1.091, 3.98, 6.052], [2.746, 8.32, 15.003], [6.621, 0.731, 12.285], [6.965, 6.523, 6.801], [9.134, 10.116, 9.615], [1.682, 5.914, 10.816], [8.476, 6.777, 11.911], [5.476, 10.496, 8.401], [8.088, 6.832, 9.203], [4.266, 1.364, 6.439], [8.49, 2.088, 6.809], [3.159, 6.142, 5.784], [2.283, 10.496, 5.468], [5.034, 0.383, 9.868], [7.775, 3.766, 18.064], [1.644, 2.068, 10.523], [1.423, 7.163, 11.717], [9.384, 10.019, 6.428], [2.674, 8.983, 5.982], [4.204, 9.258, 6.559], [2.622, 1.268, 6.452], [8.585, 3.684, 6.465], [8.774, 4.814, 7.645], [2.877, 6.382, 7.371], [2.584, 2.106, 9.219], [6.706, 0.15, 6.232], [2.934, 7.616, 5.1], [1.292, 8.655, 6.813], [1.161, 9.869, 13.35], [8.154, 0.487, 6.959], [1.854, 2.555, 5.873], [4.346, 9.635, 10.648], [0.841, 6.017, 9.4], [8.685, 1.149, 16.622], [5.162, 5.07, 12.481], [9.471, 7.399, 7.032], [4.616, 6.302, 13.395], [7.084, 4.106, 5.874], [8.604, 9.02, 10.71], [9.033, 1.865, 11.58], [2.964, 3.642, 8.85], [8.241, 0.667, 12.413], [10.009, 3.853, 5.618], [5.543, 4.683, 8.021], [1.29, -0.013, 15.796], [6.267, 7.81, 10.736], [2.124, 6.806, 14.957], [6.029, 9.702, 12.659], [2.177, 9.835, 14.588], [2.164, 1.002, 8.011], [5.232, 8.675, 11.615], [2.068, 5.464, 8.434], [3.136, 5.839, 9.946], [4.084, 1.7, 9.814], [5.641, 6.814, 14.563], [8.352, 6.4, 7.664], [6.032, 5.204, 6.548], [10.206, 9.215, 8.805], [9.23, 2.809, 23.974], [1.724, 9.67, 23.356], [9.436, 0.916, 21.805], [0.51, 2.202, 17.373], [8.301, 5.246, 14.984], [5.724, 4.002, 15.505], [3.167, 8.07, 23.804], [1.871, -0.309, 20.093], [7.505, 3.838, 22.121], [9.902, 6.782, 18.694], [9.809, 8.154, 25.619], [5.658, 3.074, 22.626], [1.755, 1.075, 25.28], [2.936, 1.034, 23.618], [10.095, 5.601, 15.751], [4.769, 5.028, 22.752], [9.252, 2.218, 18.297], [3.984, 2.852, 23.77], [8.542, 0.891, 23.77], [0.484, -0.386, 21.706], [9.162, 6.034, 20.506], [6.666, 4.226, 24.515], [5.763, 9.87, 22.743], [2.809, 7.617, 21.611], [9.621, 6.504, 23.733], [7.068, 7.217, 25.546], [5.792, 6.09, 24.594], [0.231, 8.224, 21.17], [9.735, 9.645, 23.479], [1.36, 3.026, 23.481], [1.836, 8.122, 25.434], [6.831, 1.323, 22.763], [6.618, 5.404, 20.097], [0.481, 6.396, 25.194], [1.578, 6.286, 23.496], [3.387, 8.771, 18.356], [7.334, 7.208, 20.821], [2.214, 4.667, 21.64], [1.748, 4.501, 25.504], [5.319, 9.208, 18.805], [10.042, 3.255, 19.887], [4.861, 3.073, 20.724], [7.748, 0.275, 20.367], [7.576, 9.013, 21.78], [8.575, 4.714, 23.735], [6.047, 8.293, 17.068], [0.954, 3.093, 21.354], [7.635, 9.977, 15.068], [0.63, 6.223, 21.663], [2.878, 4.646, 23.795], [0.367, 2.858, 25.175], [4.457, 1.028, 22.253], [8.238, 8.013, 24.14], [9.751, 0.893, 25.462], [2.023, 8.23, 19.67], [10.137, 4.506, 22.183], [7.541, 2.162, 19.932], [7.234, 9.807, 24.138], [3.707, 1.424, 20.457], [9.771, 4.684, 25.515], [1.303, 6.239, 19.686], [5.252, 7.862, 23.357], [7.36, 6.466, 22.978], [0.461, 8.428, 18.327], [3.797, 6.237, 24.856], [4.163, 9.994, 24.042], [1.868, 1.283, 21.877], [-0.205, 5.069, 17.699], [8.126, 4.118, 20.282], [6.97, -0.115, 18.505], [5.482, 7.648, 20.068], [0.543, 9.743, 25.068], [0.086, 1.886, 14.929], [9.44, 0.356, 19.147], [2.112, 0.613, 17.805], [2.239, 2.617, 19.693], [4.312, 5.515, 20.446], [4.31, 0.789, 18.668], [0.557, 6.925, 14.404], [5.482, 2.769, 17.776], [3.618, 0.095, 14.55], [3.264, 2.426, 16.682], [4.15, 2.472, 14.595], [8.24, 2.198, 14.495], [6.657, 5.867, 16.537], [4.27, 4.657, 18.311], [5.665, -0.262, 20.654], [1.885, 6.12, 16.372], [3.152, 5.928, 14.024], [2.29, 2.506, 13.194], [10.372, 2.376, 12.41], [10.301, 8.204, 12.638], [0.525, 3.953, 15.256], [2.022, 4.151, 17.642], [7.158, 4.005, 13.486], [4.865, 4.309, 10.004], [8.233, 8.01, 19.226], [5.985, 1.243, 15.904], [8.918, 7.055, 16.851], [5.425, 9.169, 15.059], [8.601, 9.338, 17.343], [4.362, 7.697, 12.528]]}, "notes_on_the_results": {"known_limit": "Where our DFT code holds a lanthanide's 4f shell in the core, it uses pslibrary's PAW files with an added f projector. That projector was set by agreement with VASP, so a repeat in VASP isn't wholly independent. "}, "run_times": ["melt and quench of 2 cells with the learned potential PET-MAD, 64 runs (174 atoms): 4,081 to 6,000 s each on 4 vCPUs (AMD EPYC).", "r²SCAN relaxation in our DFT code, 128 runs (174 atoms): 169 to 997 s each on 16 vCPUs (AMD EPYC, Intel Xeon).", "HSE06 single point in our DFT code, 4 runs (174 atoms): 548 to 1,548 s each on 16 vCPUs (AMD EPYC, Intel Xeon)."]}